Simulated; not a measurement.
{"formula": "Ag2SnF8", "space_group": "C2/m", "property": "altermagnetism and spin splitting", "method": {"name": "r²SCAN", "program": "our DFT code", "known_error": "Its classing of a given order agreed with a second analysis for all 137 antiferromagnets in our tests, so it is as sure as the calculated order and structure."}, "notes": ["These values belong to the calculated collinear order, which may well not be the real one, and another order would have others.", "The values leave out spin–orbit coupling.", "The remaining notes are on the crystal's structure and ground state.", "r²SCAN can choose the wrong magnetic order, or give one to a crystal that really has none."], "caution": "The crystal's structure or ground state is in some doubt; see the notes after the results.", "structure": {"cell": {"a": 9.144, "b": 7.233, "c": 4.759, "beta": 101.72}, "sites": [["Ag", "4i", 0.359, 0, 0.7135], ["Sn", "2a", 0, 0, 0], ["F", "4i", 0.1289, 0, 0.7099], ["F", "4i", 0.4163, 0, 0.2379], ["F", "8j", 0.1312, 0.1904, 0.2151]], "relaxed_in": "r²SCAN", "starting_structure": "a calculated one from the Alexandria database"}, "values": {"is_altermagnet": false, "largest_spin_moment_within_a_sphere_μB": 0.54}, "ground_state": {"method": "r²SCAN", "program": "our DFT code", "energy_above_hull_meV_per_atom": 33, "magnetic_order": "antiferromagnetic"}, "repeats": [{"of": "an analysis of altermagnetism", "report": ["VASP calculated it again in r²SCAN, from its magnetic order and with no atom moved. The largest moment in an atom's sphere is 0.54 μB, where it was 0.54.", "Spin symmetry: it isn't an altermagnet, since a translation takes one spin's atoms to the other's, which makes the two spins' bands the same at every k-point. None of the orders that the ground state searched is one.", "VASP made no search of its own for magnetic orders."], "run_times": {"this_calculation": ["VASP, r²SCAN single point (22 atoms, 18 k-points, spin-polarised, light settings): 17 min on 4 vCPUs (AMD EPYC).", "VASP, r²SCAN single point (22 atoms, 64 k-points, spin-polarised): 7.9 min on 16 vCPUs (AMD EPYC).", "Together these used 3.2 vCPU-hours."]}}], "notes_on_the_results": {"notes": ["In the calculated order, spins are parallel out to 3.35 Å, and opposed in all of the Ag–Ag pairs at 3.59 Å and in none at 4.42 Å. The real crystal's pattern can be another.", "It isn't an altermagnet, since a translation takes one spin's atoms to the other's, which makes the two spins' bands the same at every k-point. None of the orders that were searched is one.", "The remaining notes are on the crystal's structure and ground state.", "In rougher runs, whose k-points may differ, another magnetic order has nearly the lowest one's energy, and a gap in r²SCAN that is about 0.3 eV narrower.", "Without a U, the gap in r²SCAN of a compound with moments on an open d shell can be several times too narrow."]}}